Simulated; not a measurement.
{"formula": "Ba6IrCu", "space_group": "R-3", "property": "orbital make-up of the electronic states", "method": {"name": "r²SCAN, with Löwdin's projections of the states", "program": "our DFT code", "known_error": "In our tests on 61 crystals, our DFT code and VASP agreed within 0.05 eV on a centre and 1 point on a share nine times in ten, but another choice of orbitals often changes a share by 10 to 60% of itself, and typically moves a centre by 0.1 eV, or by 0.3 for an early metal's d and 0.7 for a metal's p."}, "notes": ["Our DFT code projects the states on free atoms' orbitals, made orthogonal by Löwdin's method, and our own script averages over energy, so counts and shares are approximate.", "A shell's centre is the mean energy of the middle 80% of its filled states, over all its element's atoms, and its marks are the means around their 10% and 90% points. Its count includes its share of the bonds, so a formally empty shell has one too.", "Energies are from the Fermi level, and states are counted down to −12 eV, or −17 for Ba 5p. A shell may have gaps between its marks, so its centre is a mean and needn't be a level. Weight in a distant band can pull a mark far out, and the centre too.", "Densities of states are of both spins, and are converged to about 5%, except beside narrow peaks and in dips. Those at the Fermi level are averaged over about 0.1 eV, so beside a steep edge they take in its tail.", "The rest of the states lies in shells that aren't named, such as most elements' outer s, or in no orbital, as between the atoms. Most metals' empty p shells aren't projected on, so their neighbours' counts and shares take in part of that weight.", "The empty d shell of Ba is projected on for the shares, and not for the counts.", "The d shell of Ba is wide enough to take in part of the neighbours' states, so its weight at the Fermi level can be too high.", "These states are calculated without spin–orbit coupling, which would split Ba 5p and Ir 5d."], "caution": "The crystal's structure or ground state is in some doubt; see the notes after the results.", "structure": {"cell": {"a": 7.87, "c": 22.519}, "sites": [["Ba", "18f", 0.0071, 0.3189, 0.0795], ["Ir", "3a", 0, 0, 0], ["Cu", "3b", 0, 0, 0.5]], "relaxed_in": "r²SCAN", "starting_structure": "a calculated one from the Alexandria database"}, "values": {"filled_shells": {"Ba 5p": {"electrons_per_atom": 6.0, "centre_eV": -14.33, "lower_mark_eV": -14.5, "upper_mark_eV": -14.2}, "Ir 5d": {"electrons_per_atom": 8.9, "centre_eV": -1.99, "lower_mark_eV": -2.1, "upper_mark_eV": -1.7}, "Cu 3d": {"electrons_per_atom": 9.9, "centre_eV": -2.79, "lower_mark_eV": -2.8, "upper_mark_eV": -2.7}}, "states_at_the_fermi_level_per_eV_per_atom": 0.82, "mean_states_per_eV_per_atom_in_ranges_from_the_fermi_level": {"−1.5 to 0 eV": 0.67, "−0.3 to 0 eV": 0.76, "0 to 0.3 eV": 0.74, "0 to 1.5 eV": 1.44}, "shares_at_the_fermi_level_percent": {"Ba 5d": 69, "Ir 5d": 2, "the rest": 29}, "states_at_the_fermi_level_per_eV_per_atom_of_its_element": {"Ba 5d": 0.75, "Ir 5d": 0.12, "Cu 3d": 0.027}}, "ground_state": {"method": "r²SCAN", "program": "our DFT code", "energy_above_hull_meV_per_atom": 50, "magnetic_order": "ferromagnetic", "kind_of_order_is_decided_in_this_method": false}, "notes_on_the_results": {"notes": ["Within 1.5 eV of the Fermi level the density of states, per eV and atom and averaged over about 0.1 eV, is highest (2.15) at +1.05 eV. Within 1.5 eV of the Fermi level it is lowest (0.084) at the lower end of that range.", "The remaining notes are on the crystal's structure and ground state.", "The magnetic order is undecided, since no order with opposed spins was tried. DFT often gives a metal weak moments that the real one lacks, so this one's may not be real."]}, "run_times": {"this_property": ["Our DFT code, r²SCAN single point with density of states, 4 runs (8 atoms, 6×6×6 k-mesh, 10×10×10 k-mesh for the density of states, spin-polarised): 1.7 to 3.1 min each on 16 vCPUs (AMD EPYC), summing to 10 min.", "Of these, the runs added for the analysis of the shells (methods run: r²SCAN) used 85 vCPU-minutes.", "Of these, the runs added for the analysis of the Fermi level (methods run: r²SCAN) used 74 vCPU-minutes.", "A calculation may also rest on runs that weren't added for it."]}}